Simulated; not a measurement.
{"formula": "AgZnGaS3", "space_group": "Cm", "property": "band gap", "method": {"name": "HSE06, without phonons or spin–orbit coupling, but for the values that name the coupling", "program": "dft", "known_error": "In our tests on 80 compounds of Cu or Ag, HSE06 missed the measured gap by 0.35 eV on average, and was usually too narrow."}, "notes": ["Coordinates of k are in the reciprocal axes of the conventional cell."], "structure": {"cell": {"a": 12.932, "b": 3.798, "c": 5.665, "beta": 115.84}, "sites": [["Ag", "2a", 0, 0, 0], ["Zn", "2a", 0.3327, 0, 0.3152], ["Ga", "2a", 0.6637, 0, 0.6639], ["S", "2a", 0.1777, 0, 0.4373], ["S", "2a", 0.4986, 0, 0.6977], ["S", "2a", 0.8182, 0, 0.0657]], "relaxed_in": "r²SCAN", "starting_structure": "a calculated one, made by putting other elements into a structure from the Materials Project or the Crystallography Open Database and relaxing it with the learned potential PET-OMat"}, "values": {"band_gap_eV": 1.94, "gap_type": "indirect", "valence_top_at": "zone-boundary point k = (1, 0, 0)", "conduction_bottom_at": "Γ", "least_direct_gap_eV": 1.99, "least_direct_gap_at": "Γ", "band_gap_with_spin_orbit_eV": 1.94}, "ground_state": {"method": "r²SCAN", "program": "dft", "energy_above_hull_meV_per_atom": 22, "band_gap_eV": 1.27, "magnetic_order": "none"}, "notes_on_the_results": {"notes": ["Spin–orbit coupling doesn't change the gap in r²SCAN on this structure, and so is taken not to change HSE06's."]}, "run_times": {"this_property": ["HSE06 single point with band energies (6 atoms, 135 k-points, bands at 1 k-point): 85 s on 16 vCPUs (Intel Xeon).", "r²SCAN+SOC single point with band energies (6 atoms, 64 k-points, with a search for the band edges): 47 s on 16 vCPUs (AMD EPYC).", "Together these used 35 vCPU-minutes.", "Of these, the runs added for a study of the band edges with spin–orbit coupling used 13 vCPU-minutes."]}}